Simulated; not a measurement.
{"formula": "Ba4ZrTi3O12", "space_group": "I4mm", "property": "quasiparticle band gap", "method": {"name": "G₀W₀ from r²SCAN with the DFT code's correction for the incomplete basis, without phonons or spin–orbit coupling, but for the values that name the coupling", "program": "The DFT code, with the basis correction from", "known_error": "In our tests on 28 compounds of Ti, V or Cr, G₀W₀ from r²SCAN with the basis correction and the self-energy's diagonal alone missed 9 measured band gaps by 0.3 eV on average (by 6% in the median) and by 0.9 at worst, and was too wide in 7 and too narrow in 2. It lay from 0.27 eV below to 2.61 eV above the 19 measured optical gaps, which excitons can lower, and differed from them by 32% in the median. Spin–orbit coupling was included in 24 of those tests."}, "notes": ["Whether the gap is direct is left open, since the calculated cell is nearly 4 copies of a smaller one, whose bands it folds together.", "For the gap with spin–orbit coupling, each band edge is moved as the coupling moves it in r²SCAN.", "Excitons absorb light below this gap: by some tens of meV in a covalent semiconductor, by up to several tenths of an eV in an oxide, and by 1 to 4 eV where molecular ions or separate groups, such as NO₂⁻ or VO₄³⁻, hold them."], "values": {"band_gap_eV": 3.63, "gap_type": null, "least_direct_gap_eV": null, "numerical_error_eV": 0.25, "quasiparticle_weight_at_valence_top": 0.74, "quasiparticle_weight_at_conduction_bottom": 0.75, "gap_between_the_same_states_in_r²SCAN_eV": 2.47, "gap_between_the_same_states_with_bare_exchange_eV": 14.4, "band_gap_with_spin_orbit_eV": 3.63}, "structure": {"cell": {"a": 8.073, "c": 8.209}, "sites": [["Ba", "8c", 0.2493, 0.2493, 0], ["Zr", "2a", 0, 0, 0.2525], ["Ti", "2a", 0, 0, 0.7505], ["Ti", "4b", 0, 0.5, 0.2376], ["O", "2a", 0, 0, -0.0004], ["O", "2a", 0, 0, 0.5147], ["O", "4b", 0, 0.5, 0.0163], ["O", "8d", 0.2496, 0, 0.7561], ["O", "8d", 0.2585, 0, 0.2594]], "relaxed_in": "r²SCAN", "starting_structure": "an ordered model of a disordered alloy, made by putting other elements into a structure from the Materials Project or the Crystallography Open Database and relaxing it with the learned potential PET-OMat"}, "ground_state": {"method": "r²SCAN", "program": "dft", "energy_above_hull_meV_per_atom": 7, "band_gap_eV": 2.47, "magnetic_order": "none"}, "notes_on_the_results": {"notes": ["On 32 k-points, with the screening and the empty bands cut off at 100 eV, G₀W₀'s gap is an unconverged 3.62 eV between the final edge states. Extrapolating the mesh, from 8 and 32 points, changes that by +0.01 eV. The DFT code's own correction for the incomplete basis, taken from two further runs on that finer mesh, one without it and one with it and with the program's own choice of bands and screening cutoff, changes it by 0.00 eV. The numerical error is about ±0.25 eV, mostly from the basis. The basis's share of that error isn't measured for this crystal, but is taken as 40% of the correction, and at least 0.25 eV.", "The compact d levels of Ti converge very slowly with the basis in GW, so where they form a band edge, the gap rests on the DFT code's correction for that basis, and may be off by a few tenths of an eV. Its accuracy isn't established for Ti, where the error may be larger.", "Spin–orbit coupling changes r²SCAN's gap by under 0.02 eV.", "As is usual, this G₀W₀ takes only the self-energy's diagonal, and linearises the quasiparticle equation. The weights Z are from the runs without the basis correction.", "The DFT code gives the quasiparticle levels and their correction for the basis, and our own scripts extrapolate them in k-points and interpolate them onto a denser mesh of k-points."]}, "run_times": {"this_property": ["G₀W₀@r²SCAN quasiparticle energies with their ground state (20 atoms, 2×2×2 k-mesh, 687 bands, 100 eV screening cutoff): 23 s on 4 vCPUs (AMD EPYC).", "G₀W₀@r²SCAN quasiparticle energies with their ground state (20 atoms, 32 k-points, 687 bands, 100 eV screening cutoff): 47 s on 16 vCPUs (AMD EPYC).", "r²SCAN single point with band energies (20 atoms, 32 k-points, bands at 3 k-points): 18 s on 4 vCPUs (Intel Xeon).", "G₀W₀@r²SCAN quasiparticle energies without the basis correction, with their ground state (20 atoms, 32 k-points, 687 bands, 100 eV screening cutoff): 2.4 min on 4 vCPUs (Intel Xeon).", "G₀W₀@r²SCAN quasiparticle energies with the basis correction, with their ground state (20 atoms, 32 k-points, 468 bands, 100 eV screening cutoff): 2.9 min on 4 vCPUs (Intel Xeon).", "r²SCAN+SOC single point with band energies (20 atoms, 32 k-points, with a search for the band edges over many further k-points): 32 s on 16 vCPUs (AMD EPYC).", "Together these used 45 vCPU-minutes."]}}